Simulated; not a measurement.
{"formula": "V4Al2CN", "space_group": "P-3m1", "property": "plasma frequency and Fermi velocity", "method": {"name": "r²SCAN", "program": "The DFT code and BoltzTraP2 26.3.1", "known_error": "In our tests on 28 metals, its plasma frequencies missed the measured ones by 13% in the median and were mostly too high, most of all in the magnets Fe and FeSn, at 1.7 and 2.6 times the measured."}, "notes": ["BoltzTraP2 interpolated the bands from 231 irreducible k-points. The sums over the Fermi surface are at 300 K, without spin–orbit coupling. The plasma frequency is Drude's, unscreened. All electrons are taken to have one mean free path λ, which isn't calculated. Correlations that make electrons heavier are left out."], "values": {"plasma_frequency_eV": 3.85, "rms_fermi_velocity_1e5_m_per_s": 3.47, "resistivity_times_mean_free_path_1e-16_ohm_m2": 13.4, "lowest_plasma_frequency_eV": 1.66, "highest_plasma_frequency_eV": 4.57, "resistivity_times_mean_free_path_along_best_axis_1e-16_ohm_m2": 9.93, "resistivity_times_mean_free_path_along_worst_axis_1e-16_ohm_m2": 43.8}, "structure": {"cell": {"a": 2.867, "c": 13.101}, "sites": [["V", "2d", "1/3", "2/3", 0.0865], ["V", "2d", "1/3", "2/3", 0.415], ["Al", "2d", "1/3", "2/3", 0.7488], ["C", "1a", 0, 0, 0], ["N", "1b", 0, 0, 0.5]], "relaxed_in": "r²SCAN", "starting_structure": "a calculated one, made by putting other elements into a structure from the Materials Project or the Crystallography Open Database and relaxing it with the learned potential PET-OMat"}, "ground_state": {"method": "r²SCAN", "program": "dft", "energy_above_hull_meV_per_atom": 20, "magnetic_order": "none"}, "notes_on_the_results": {"notes": ["The plasma frequency is 4.57 eV in the ab plane and 1.66 along c, with a root mean square of 3.85. On their own k-mesh, these sums have 0.55 states per eV and atom at the Fermi level.", "The resistivity times λ is 9.93 × 10⁻¹⁶ Ω m² in the ab plane and 43.8 along c, with a harmonic mean of 13.4."]}, "run_times": {"this_property": ["r²SCAN single point with band energies, 2 runs (8 atoms, 576 k-points): 10 s (bands at 101 k-points) and 14 s (bands at 231 k-points) on 4 vCPUs (AMD EPYC).", "r²SCAN single point with band energies (8 atoms, 576 k-points, bands at 320 k-points): 9 s on 16 vCPUs (AMD EPYC).", "BoltzTraP2, band interpolation and Boltzmann transport, 2 runs (8 atoms, 6 bands): 5 s (101 irreducible k-points) and 5 s (231 irreducible k-points) on 4 vCPUs (AMD EPYC).", "Together these used 4.7 vCPU-minutes."]}}